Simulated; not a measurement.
{"formula": "RbSb2(C2O4)F5", "space_group": "P2_12_12_1", "property": "relaxed structure and formation energy", "method": {"name": "r²SCAN", "program": "dft", "known_error": "On oxides and halides in our tests, it missed measured formation enthalpies by 0.07 eV per atom and volumes by 1% on average. Its competing phases and elements may have used any of our builds. Put on one zero, their energies agreed within 0.13 meV per atom in nine of ten, but about one magnetic run in fifty ended in another state."}, "notes": ["A learned potential took the relaxation's first steps, and DFT finished it. No distortion of lower symmetry was looked for, except any that an order of spins or orbitals brings, so the crystal may be unstable against one.", "The values with spin–orbit coupling rest on a further run, with no atom moved. All the others leave it out.", "The hull is built from a list of measured and predicted phases of these elements, in the same method. Most of those were relaxed by a learned potential and then loosely by DFT, which in a few left the potential's cell as it was.", "A label such as Sb1 counts that element's sites, in the structure's order.", "Our list of phases has no other structure of this formula, so none was compared.", "The gap in r²SCAN is typically 20 to 30% too narrow, by our tests."], "structure": {"cell": {"a": 5.924, "b": 6.676, "c": 22.686}, "sites": [["Rb", "4a", 0.0189, 0.0059, 0.4953], ["Sb", "4a", 0.0125, 0.9892, 0.1146], ["Sb", "4a", 0.0314, 0.0483, 0.8591], ["C", "4a", 0.1798, 0.9451, 0.7355], ["C", "4a", 0.1851, 0.869, 0.2549], ["O", "4a", 0.0585, 0.7833, 0.221], ["O", "4a", 0.0567, 0.8662, 0.7744], ["O", "4a", 0.1974, 0.8856, 0.6835], ["O", "4a", 0.2182, 0.8165, 0.3094], ["F", "4a", 0.0686, 0.4244, 0.4696], ["F", "4a", 0.1791, 0.2314, 0.9189], ["F", "4a", 0.183, 0.2045, 0.0751], ["F", "4a", 0.2549, 0.8554, 0.8888], ["F", "4a", 0.2608, 0.8043, 0.0973]], "relaxed_in": "r²SCAN", "before_relaxation": {"source": "a calculated one from the Materials Project", "space_group": "P2_12_12_1", "cell": {"a": 6.153, "b": 6.659, "c": 23.138}, "sites": [["Rb", "4a", 0.0224, 0.0053, 0.4961], ["Sb", "4a", 0.0122, 0.9908, 0.1147], ["Sb", "4a", 0.035, 0.0489, 0.8574], ["C", "4a", 0.1793, 0.9435, 0.7354], ["C", "4a", 0.1821, 0.8752, 0.255], ["O", "4a", 0.052, 0.7946, 0.2218], ["O", "4a", 0.0528, 0.8685, 0.7734], ["O", "4a", 0.1965, 0.8819, 0.6841], ["O", "4a", 0.2146, 0.8185, 0.3087], ["F", "4a", 0.0772, 0.4274, 0.468], ["F", "4a", 0.1788, 0.2343, 0.917], ["F", "4a", 0.1811, 0.2085, 0.0754], ["F", "4a", 0.245, 0.8459, 0.8877], ["F", "4a", 0.2489, 0.797, 0.097]]}}, "values": {"formation_energy_eV_per_atom": -1.986, "energy_above_hull_meV_per_atom": 36, "cohesive_energy_eV_per_atom": 4.62, "band_gap_eV": 3.51, "gap_is_direct": false, "least_direct_gap_eV": 3.56, "density_g_per_cm3": 3.79, "volume_Å3_per_atom": 16.02, "magnetic_order": "none", "formation_energy_with_spin_orbit_eV_per_atom": -1.979, "band_gap_with_spin_orbit_eV": 3.51, "least_direct_gap_with_spin_orbit_eV": 3.56, "dimensions_of_bonding": 3, "is_polar": false, "nearest_neighbours_Å": {"C–O": 1.22, "Sb–F": 1.96, "Rb–F": 2.82}, "neighbours": {"Rb": "10 F (8 at 2.82 to 2.95 and 2 at 3.34 to 3.38 Å) [2 more F at 3.87 to 3.94 Å]", "Sb1": "5 F (3 at 1.96 to 2.02 and 2 at 2.76 to 2.82 Å) and 2 O at 2.47 and 2.79 Å [1 more O at 3.10 Å]", "Sb2": "2 F at 1.97 and 2.03 Å and 3 O (1 at 2.07, 1 at 2.28 and 1 at 2.80 Å)", "C1 and C2": "2 O at 1.22 to 1.30 Å (125° apart) and 1 C at 1.54 Å", "O1": "1 C at 1.22 Å and 1 Sb at 2.79 Å (C–O–Sb 112°)", "O2 and O4": "1 C at 1.26 to 1.30 Å and 1 Sb at 2.07 to 2.28 Å (C–O–Sb 114 to 121°)", "O3": "1 C at 1.25 Å and 2 Sb at 2.47 and 2.80 Å", "F1": "1 Sb at 2.02 Å and 3 Rb (1 at 2.82, 1 at 2.87 and 1 at 3.38 Å)", "F2": "2 Sb at 2.03 and 2.82 Å and 2 Rb at 2.92 and 2.95 Å", "F3": "1 Sb at 1.97 Å and 2 Rb at 2.83 and 2.89 Å", "F4": "2 Sb at 1.97 and 2.76 Å and 1 Rb at 2.91 Å", "F5": "1 Sb at 1.96 Å and 2 Rb at 2.94 and 3.34 Å"}, "shortest_distances_of_other_pairs_Å": {"Sb–C": 2.95, "Rb–Sb": 3.88}, "lowest_mixture_of_other_formulas": [{"formula": "RbSbF4", "space_group": "P2_1/m", "share_of_atoms": 0.429, "formation_energy_eV_per_atom": -2.739, "structure_is_by_analogy": true}, {"formula": "CO2", "space_group": "Pa-3", "share_of_atoms": 0.321, "formation_energy_eV_per_atom": -1.365, "structure_is_from": "the Materials Project"}, {"formula": "SbOF", "space_group": "Pnma", "share_of_atoms": 0.214, "formation_energy_eV_per_atom": -1.909, "structure_is_from": "the Materials Project"}, {"formula": "C", "share_of_atoms": 0.036}], "energy_above_that_mixture_meV_per_atom": 36}, "notes_on_the_results": {"notes": ["Through its 2 O and 5 F, Sb1 shares corners with 3 Sb. Through its 3 O and 2 F, Sb2 shares corners with 3 Sb (Sb–F/O–Sb 113 to 155°). That count leaves out Rb and C.", "The formation energy is relative to bcc Rb, rhombohedral Sb, graphite, O₂ molecules and F₂ molecules.", "The relaxed crystal is itself among the listed phases, one from the Materials Project, and the Materials Project or the COD lists a sample in its space group.", "No moments survive from a start with parallel spins.", "The band gap is indirect, from Γ to the zone-boundary point k = (0.5, 0.5, 0). The least direct gap lies at Γ. Here k is in the reciprocal axes of the conventional cell."]}, "run_times": {"relaxation_and_ground_state": ["The learned potential PET-MAD, first guess at the structure, which DFT may not use (56 atoms): 24 s on 4 vCPUs (AMD EPYC).", "r²SCAN single point, 2 runs (56 atoms): 29 s (12 k-points, spin-polarised) and 48 s (50 k-points) on 16 vCPUs (AMD EPYC).", "r²SCAN single point (56 atoms, 12 k-points): 31 s on 4 vCPUs (AMD EPYC).", "r²SCAN relaxation (56 atoms, 12 k-points, 10 steps): 49 s on 16 vCPUs (AMD EPYC).", "r²SCAN single point with band energies, 3 runs (56 atoms, 12 k-points): from 19 s (bands at 14 k-points) to 51 s (bands at 51 k-points) on 16 vCPUs (AMD EPYC), summing to 1.8 min.", "r²SCAN+SOC single point with band energies (56 atoms, 12 k-points, bands at 13 k-points): 2.1 min on 16 vCPUs (Intel Xeon).", "Together these used 99 vCPU-minutes."]}}